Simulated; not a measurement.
{"formula": "PrAu2In", "space_group": "Fm-3m", "property": "plasma frequency and Fermi velocity", "method": {"name": "r²SCAN", "program": "Our DFT code and BoltzTraP2 26.3.1", "known_error": "In our tests on 28 metals, its plasma frequencies missed the measured ones by 13% in the median and were mostly too high, most of all in the magnets Fe and FeSn, at 1.7 and 2.6 times the measured."}, "notes": ["BoltzTraP2 interpolated the bands from 511 irreducible k-points. The sums over the Fermi surface are at 300 K, without spin–orbit coupling. The plasma frequency is Drude's, unscreened. All electrons are taken to have one mean free path λ, which isn't calculated. Correlations that make electrons heavier are left out.", "The remaining notes are on the crystal's structure and ground state.", "Pr is calculated as trivalent, with its 4f electrons held in the core, so their moment and levels are left out. Its PAW file is pslibrary's, regenerated with an added f projector that was set by agreement with VASP.", "The ground state's values with spin–orbit coupling are our DFT code's without it, plus the changes that VASP finds in r²SCAN, since our DFT code can't add it with our PAW files that hold 4f electrons in the core."], "structure": {"cell": {"a": 7.129}, "sites": [["Pr", "4a", 0, 0, 0], ["Au", "8c", 0.25, 0.25, 0.25], ["In", "4b", 0.5, 0.5, 0.5]], "relaxed_in": "r²SCAN", "starting_structure": "a measured one from the Crystallography Open Database"}, "values": {"plasma_frequency_eV": 5.76, "rms_fermi_velocity_1e5_m_per_s": 8.79, "resistivity_times_mean_free_path_1e-16_ohm_m2": 13.6}, "ground_state": {"method": "r²SCAN", "program": "our DFT code", "energy_above_hull_meV_per_atom": 0, "magnetic_order_without_4f_moments": "none"}, "notes_on_the_results": {"notes": ["On their own k-mesh, these sums have 0.37 states per eV and atom at the Fermi level."]}, "run_times": {"this_property": ["Our DFT code, r²SCAN single point with band energies, 7 runs (4 atoms, 8×8×8 k-mesh): from 7 s (bands at 35 k-points) to 17 s (bands at 320 k-points) on 4 vCPUs (AMD EPYC), summing to 78 s.", "BoltzTraP2, band interpolation and Boltzmann transport, 4 runs (4 atoms, 4 bands): from 8 s (195 irreducible k-points) to 13 s (511 irreducible k-points) on 4 vCPUs (AMD EPYC), summing to 43 s.", "Together these used 8.1 vCPU-minutes."]}}